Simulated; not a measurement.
{"formula": "CrHf3S8", "space_group": "R-3m", "property": "orbital make-up of the electronic states", "method": {"name": "r²SCAN+rVV10, with Löwdin's projections of the states", "program": "our DFT code", "known_error": "In our tests on 61 crystals, our DFT code and VASP agreed within 0.05 eV on a centre and 1 point on a share nine times in ten, but another choice of orbitals often changes a share by 10 to 60% of itself, and typically moves a centre by 0.1 eV, or by 0.3 for an early metal's d and 0.7 for a metal's p."}, "notes": ["Our DFT code projects the states on free atoms' orbitals, made orthogonal by Löwdin's method, and our own script averages over energy, so counts and shares are approximate.", "A shell's centre is the mean energy of the middle 80% of its filled states, over all its element's atoms, and its marks are the means around their 10% and 90% points. Its count includes its share of the bonds, so a formally empty shell has one too.", "Energies are from the Fermi level, and states are counted down to −17 eV. A shell may have gaps between its marks, so its centre is a mean and needn't be a level. Weight in a distant band can pull a mark far out, and the centre too.", "Densities of states are of both spins, and are converged to about 5%, except beside narrow peaks and in dips. Those at the Fermi level are averaged over about 0.1 eV, so beside a steep edge they take in its tail.", "The rest of the states lies in shells that aren't named, such as most elements' outer s, or in no orbital, as between the atoms. Most metals' empty p shells aren't projected on, so their neighbours' counts and shares take in part of that weight.", "These states are calculated without spin–orbit coupling, which would split Hf 5d.", "The remaining notes are on the crystal's structure and ground state.", "Without a U, r²SCAN+rVV10 can turn an insulating sulfide or selenide with moments into a metal, as r²SCAN did GaV₄S₈ in our tests, though most such metals had no gap in HSE06 either.", "r²SCAN+rVV10 can give a metal moments that are too large, or that the real one lacks, and can choose the wrong order."], "caution": "The crystal's structure or ground state is in some doubt; see the notes after the results.", "values": {"filled_shells": {"Cr 3d": {"electrons_per_atom": 4.7, "centre_eV": -1.9, "lower_mark_eV": -4.7, "upper_mark_eV": -0.3}, "Hf 5d": {"electrons_per_atom": 2.6, "centre_eV": null, "lower_mark_eV": null, "upper_mark_eV": -1.4}, "S 3p": {"electrons_per_atom": 4.5, "centre_eV": -2.32, "lower_mark_eV": -4.1, "upper_mark_eV": -0.6}}, "states_at_the_fermi_level_per_eV_per_atom": 0.5, "mean_states_per_eV_per_atom_in_ranges_from_the_fermi_level": {"−1.5 to 0 eV": 0.78, "−0.3 to 0 eV": 0.6, "0 to 0.3 eV": 0.27, "0 to 1.5 eV": 0.055}, "shares_at_the_fermi_level_percent": {"S 3p": 78, "Cr 3d": 17, "Hf 5d": 3, "the rest": 2}, "states_at_the_fermi_level_per_eV_per_atom_of_its_element": {"Cr 3d": 1.01, "Hf 5d": 0.06, "S 3p": 0.59}}, "structure": {"cell": {"a": 7.136, "c": 17.612}, "sites": [["Cr", "3a", 0, 0, 0], ["Hf", "9e", 0.5, 0, 0], ["S", "6c", 0, 0, 0.25], ["S", "18h", 0.1605, 0.8395, 0.08]], "relaxed_in": "r²SCAN+rVV10", "starting_structure": "a calculated one from the Alexandria database"}, "ground_state": {"method": "r²SCAN+rVV10", "program": "our DFT code", "energy_above_hull_meV_per_atom": 92, "magnetic_order": "antiferromagnetic", "kind_of_order_is_decided_in_this_method": false}, "notes_on_the_results": {"notes": ["Part of Hf 5d lies far down, among the s bands, which pull its lower mark down to −11.8 eV, and can pull its centre too, which comes out at −3.78 eV, so neither is given as a value.", "Within 1.5 eV of the Fermi level the density of states, per eV and atom and averaged over about 0.1 eV, is highest (0.98) at −1.05 eV. Unaveraged, it is under 0.002, as in a gap or a very light band, from about +0.28 to +1.53 eV.", "The remaining notes are on the crystal's structure and ground state.", "The magnetic order is undecided, since the lowest states are too close to rank with confidence.", "The ground state's Fermi level lies about 0.3 eV below a gap of about 1.3 eV, with 2 holes between them for every 24 atoms."]}, "run_times": {"this_property": ["Our DFT code, r²SCAN+rVV10 single point with density of states (24 atoms, 6×6×6 k-mesh, 11×11×11 k-mesh for the density of states, spin-polarised): 84 s on 16 vCPUs (AMD EPYC)."]}}